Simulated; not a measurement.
{"formula": "CdBeTe2", "space_group": "Pmc2_1", "property": "Pockels effect", "method": {"name": "r²SCAN perturbation theory for χ⁽²⁾, the Raman tensors and the Born charges, and r²SCAN+rVV10 finite displacements for the vibrations at Γ, in a clamped cell at 0 K and at low optical frequency", "program": "The DFT code, with our own scripts for combining those by Veithen, Gonze and Ghosez's formula", "known_error": "In our tests on ten bulk crystals with gaps over 1.5 eV in r²SCAN, a main entry was typically 16% from the measured one and 0.6 to 1.3 times it, but three or four times off against films of AlN and GaN, and other entries were rougher."}, "notes": ["r is in Voigt's notation, with x, y and z along a, b and c. Symmetry gives the entries that aren't listed, and all change sign in the inverted crystal.", "Each largest value is over all polarisations of the light and directions of the field. The field's sense, which isn't given, is the one that makes r positive, and its parts' signs follow that.", "A field E changes the refractive index n by −n³rE/2.", "The values leave out spin–orbit coupling.", "The remaining notes are on the crystal's structure and ground state.", "The gap in r²SCAN+rVV10 is typically 20 to 30% too narrow, by our tests.", "With spin–orbit coupling a gap in r²SCAN+rVV10 is usually too narrow, so it needn't be nearer the real one than the gap without."], "structure": {"cell": {"a": 4.213, "b": 7.512, "c": 7.067}, "sites": [["Cd", "2a", 0, 0.1721, 0], ["Be", "2b", 0.5, 0.343, 0.4931], ["Te", "2a", 0, 0.1895, 0.3964], ["Te", "2b", 0.5, 0.3661, 0.8405]], "relaxed_in": "r²SCAN+rVV10", "starting_structure": "a calculated one from the Alexandria database"}, "values": {"largest_r_pm_per_V": 3.33, "largest_n3r_pm_per_V": 66.5, "largest_n3r_over_the_permittivity_along_the_field_pm_per_V": 6.74, "of_the_largest_r": {"light_polarised": "along c", "field": "along c", "electrons_part_pm_per_V": 3.05, "ions_part_pm_per_V": 0.28, "clamped_permittivity_along_the_field": 9.87, "vibrations_that_give_most": [{"frequency_cm-1": 87, "part_pm_per_V": 0.94, "kinetic_energy": "66% on Te and 30% on Cd"}, {"frequency_cm-1": 429, "part_pm_per_V": -0.25, "kinetic_energy": "97% on Be"}, {"frequency_cm-1": 160, "part_pm_per_V": -0.22, "kinetic_energy": "67% on Te and 33% on Cd"}]}, "r_pm_per_V": {"r33": -3.33, "r23": 1.93, "r42": 1.51, "r51": 1.38, "r13": 0.94}, "electrons_parts_pm_per_V": {"r33": -3.05, "r23": 1.39, "r42": 1.39, "r51": 0.86, "r13": 0.91}, "ions_parts_pm_per_V": {"r33": -0.28, "r23": 0.54, "r42": 0.12, "r51": 0.52, "r13": 0.03}, "refractive_indices_for_light_polarised": {"along a": 2.64, "along b": 2.713, "along c": 2.714}}, "ground_state": {"method": "r²SCAN+rVV10", "program": "dft", "energy_above_hull_meV_per_atom": 40, "magnetic_order": "none"}, "notes_on_the_results": {"notes": ["The electrons' response keeps r²SCAN's own gap, which is about 2.1 eV on its k-mesh, though a mesh can miss the band edges. The cell is clamped, as above its acoustic resonances, so the part that a piezoelectric strain adds is left out.", "The product n³r is largest for about the same light and field as r.", "The ratio of n³r to the clamped permittivity along the field is largest for about the same light and field as r.", "The remaining notes are on the crystal's structure and ground state.", "Another structure of this formula, one built by analogy in space group I-42d, lies 22 meV per atom below the crystal."]}, "run_times": {"this_property": ["r²SCAN DFPT Raman tensors and χ⁽²⁾ with their ground state (8 atoms, 72 k-points, 360-point k-mesh for the density and further k-points of its own for the field's response): 8.4 min on 16 vCPUs (Intel Xeon).", "r²SCAN+rVV10 finite-difference Γ-point phonons with their ground state (8 atoms, 72 k-points): 69 s on 16 vCPUs (Intel Xeon).", "r²SCAN DFPT permittivity and Born charges with their ground state (8 atoms, 72 k-points, further k-points of its own for the field's response): 33 s on 16 vCPUs (AMD EPYC).", "Together these used 2.7 vCPU-hours."]}}